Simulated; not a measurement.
{"formula": "Zr2InB2", "space_group": "Cmmm", "property": "relaxed structure and formation energy", "method": {"name": "r²SCAN", "program": "dft", "known_error": "On alloys and other crystals with few anions or none in our tests, it missed measured formation enthalpies by 0.05 eV per atom and volumes by 1.5% on average. Its competing phases and elements may have used any of our builds. Put on one zero, their energies agreed within 0.13 meV per atom in nine of ten, but about one magnetic run in fifty ended in another state."}, "notes": ["The hull is built from a list of measured and predicted phases of these elements, in the same method. Most of those were relaxed by a learned potential and then loosely by DFT, which in a few left the potential's cell as it was.", "In our tests the cohesive energies of 22 transition metals missed by 0.4 eV per atom on average, and a compound carries its elements' errors in proportion.", "The states at the Fermi level are averaged over about 0.1 eV.", "Our list of phases has no other structure of this formula, so none was compared."], "values": {"formation_energy_eV_per_atom": -0.74, "energy_above_hull_meV_per_atom": 72, "cohesive_energy_eV_per_atom": 5.97, "band_gap_eV": 0.0, "states_at_fermi_level_per_eV_per_atom": 0.33, "unenhanced_sommerfeld_coefficient_mJ_per_K2_per_mol_of_atoms": 0.79, "density_g_per_cm3": 6.89, "volume_Å3_per_atom": 15.37, "magnetic_order": "none", "dimensions_of_bonding": 3, "is_polar": false, "nearest_neighbours_Å": {"B–B": 1.71, "Zr–B": 2.44, "In–In": 3.14}, "neighbours": {"Zr": "6 B (2 at 2.44 and 4 at 2.55 Å), 6 Zr (2 at 3.14, 2 at 3.22 and 2 at 3.40 Å) and 4 In at 3.19 Å", "In": "4 In (2 at 3.14 and 2 at 3.40 Å), 8 Zr at 3.19 Å and 2 B at 3.26 Å", "B": "2 B at 1.71 Å (133° apart) and 6 Zr (2 at 2.44 and 4 at 2.55 Å)"}, "lowest_mixture_of_other_formulas": [{"formula": "ZrB2", "space_group": "P6/mmm", "share_of_atoms": 0.6, "formation_energy_eV_per_atom": -1.063, "structure_is_from": "the Materials Project"}, {"formula": "ZrIn", "space_group": "P4/mmm", "share_of_atoms": 0.4, "formation_energy_eV_per_atom": -0.434, "structure_is_from": "the Materials Project"}], "energy_above_that_mixture_meV_per_atom": 72}, "structure": {"cell": {"a": 3.137, "b": 14.398, "c": 3.403}, "sites": [["Zr", "4i", 0, 0.1522, 0], ["In", "2c", 0.5, 0, 0.5], ["B", "4j", 0, 0.2734, 0.5]], "relaxed_in": "r²SCAN", "before_relaxation": {"source": "a calculated one from the Open Quantum Materials Database", "space_group": "Cmmm", "cell": {"a": 3.159, "b": 14.07, "c": 3.443}, "sites": [["Zr", "4i", 0, 0.151, 0], ["In", "2c", 0.5, 0, 0.5], ["B", "4j", 0, 0.2747, 0.5]]}}, "notes_on_the_results": {"notes": ["DFT reaches this structure both by itself and after a learned potential has taken the relaxation's first steps. No distortion of lower symmetry was looked for, except any that an order of spins or orbitals brings, so the crystal may be unstable against one.", "The formation energy is relative to ω-Zr (lower in r²SCAN than its usual form), tetragonal In and α-rhombohedral B.", "No lower state came from starting with parallel spins."]}, "run_times": {"relaxation_and_ground_state": ["The learned potential PET-MAD, first guess at the structure, which DFT may not use (5 atoms): 10 s on 4 vCPUs (Intel Xeon).", "r²SCAN single point, 6 runs (5 atoms): from 7 s (432 k-points, light settings) to 11 s (1,296 k-points) on 4 vCPUs (AMD EPYC), summing to 50 s.", "r²SCAN relaxation, 2 runs (5 atoms): 9 s (216 k-points, 7 steps) and 14 s (480 k-points, 10 steps) on 4 vCPUs (AMD EPYC).", "r²SCAN relaxation (5 atoms, 1,296 k-points, 5 steps): 11 s on 16 vCPUs (AMD EPYC).", "r²SCAN single point with band energies (5 atoms, 640 k-points, bands at 490 k-points): 15 s on 4 vCPUs (AMD EPYC).", "Together these used 9.5 vCPU-minutes."]}}